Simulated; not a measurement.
{"formula": "Rb2PtBr2Cl4", "space_group": "I4/mmm", "property": "effective masses", "method": {"name": "r²SCAN+rVV10 without spin–orbit coupling or phonons, as the bare bands' conductivity masses, averaged over each edge's carriers at 300 K", "program": "The DFT code and BoltzTraP2 26.3.1", "known_error": "We have no test on the edges of a gap that may lie between d levels, whose masses depend strongly on the functional."}, "notes": ["A carrier's mass is the harmonic mean over directions.", "The distance to the next band is the least at one k-point, among the states within 0.1 eV of the edge.", "Spin–orbit coupling on its heavy atoms can change the masses markedly.", "Spin–orbit coupling splits a degenerate valence top, and can make the holes' density-of-states mass lighter.", "Coordinates of k are in the reciprocal axes of the conventional cell.", "The remaining notes are on the crystal's structure and ground state.", "In our tests on compounds of Rh, Ir, Pd, Pt or Au with oxygen or a halogen, the gap in r²SCAN+rVV10 was typically 30 to 50% narrower than HSE06's, which may itself be too wide.", "With spin–orbit coupling a gap in r²SCAN+rVV10 is usually too narrow, so it needn't be nearer the real one than the gap without."], "caution": "Some of these results are doubtful; see the notes after them.", "values": {"electron_mass_mₑ": 0.61, "electron_masses_by_direction_mₑ": {"in the ab plane": 0.75, "along c": 0.45}, "electron_density_of_states_mass_mₑ": 0.62, "effective_density_of_conduction_states_at_300_K_per_cm3": 1.2e+19, "conduction_bottom_at": "zone-boundary point k = (0, 0, 1)", "distance_to_the_next_conduction_band_eV": 0.97, "hole_mass_mₑ": 1.9, "hole_masses_by_direction_mₑ": {"in the ab plane": 2.8, "along c": 1.1}, "hole_density_of_states_mass_mₑ": 5.3, "effective_density_of_valence_states_at_300_K_per_cm3": 3.1e+20, "valence_top_at": "Γ", "distance_to_the_next_valence_band_eV": 0.0}, "structure": {"cell": {"a": 7.132, "c": 9.87}, "sites": [["Rb", "4d", 0, 0.5, 0.25], ["Pt", "2a", 0, 0, 0], ["Br", "4e", 0, 0, 0.2511], ["Cl", "8h", 0.2314, 0.2314, 0]], "relaxed_in": "r²SCAN+rVV10", "starting_structure": "a calculated one from the Alexandria database"}, "ground_state": {"method": "r²SCAN+rVV10", "program": "dft", "energy_above_hull_meV_per_atom": 4, "magnetic_order": "none"}, "notes_on_the_results": {"notes": ["Two bands meet at the valence top, to within 5 meV.", "With spin–orbit coupling the valence top is at the zone-boundary point k = (0, 0, 1), so the holes' masses may differ from these."]}, "run_times": {"this_property": ["r²SCAN+rVV10 single point with band energies, 2 runs (9 atoms, 75 k-points): 14 s (bands at 23 k-points) and 17 s (bands at 27 k-points) on 4 vCPUs (Intel Xeon).", "r²SCAN+rVV10 single point with band energies, 4 runs (9 atoms, 75 k-points): from 13 s (bands at 154 k-points) to 19 s (bands at 248 k-points) on 16 vCPUs (Intel Xeon), summing to 66 s.", "BoltzTraP2, band interpolation and Boltzmann transport (9 atoms, 7 bands, 420 irreducible k-points): 11 s on 4 vCPUs (AMD EPYC).", "Together these used 20 vCPU-minutes."]}}